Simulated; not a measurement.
{"material": "amorphous BInO₃ on 4H-SiC", "family": "amorphous insulators on GaN and silicon carbide", "design": {"channel": "4H-SiC", "host": "B", "guest": "In", "share": 0.5, "nitrogen": 0}, "what": "one cell of amorphous BInO₃", "formula": "In25B25O75", "method": "Quenched from the melt with the learned potential PET-MAD, which also gave the vibrations, and relaxed with its cell in r²SCAN (our DFT code). The gap with vibrations is from one snapshot, so its difference from the gap at rest is noisy. A gap is at Γ. It passes over one filled level for every 20 anions, and up to as many empty ones that are spread over fewer than ten atoms. The optical permittivity is from r²SCAN in VASP.", "check_against_measurements": {"summary": "Barriers for holes were compared with 18 photoemission values from three groups, mostly of simple oxides on GaN. A change of insulator within one group's values was 0.63 eV off, against 1.03 eV for predicting no change, but among the metal oxides alone it was hardly better than predicting no change. Barriers for electrons failed the same check (1.6 eV off, no better than no change), and oxynitrides, the interface's own dipole and the other properties are unchecked.", "properties": {"barrier for holes": {"bar": "missed, with an error in a change of 0.63 eV, where 0.5 was allowed and predicting no change gives 1.03", "least_change_taken_as_resolved": "0.65 eV"}}, "failed": {"barrier for electrons": "an error in a change of 1.63 eV, against a bar of 0.50 and 1.60 for predicting no change"}}, "known_limit": "Against 12 measured cases on GaN and SiC, ten of this method's conduction edges were within about 0.8 eV, as often high as low. MgO's was about 3 eV too low, and that of an oxide of Al and Ti 1.5 eV too high. So a change in the barrier for electrons between insulators was no better than predicting none.", "caveats": ["By our own rule, a cell is partly crystallised if its cations' strongest Bragg peak is over half a perfect crystal's. Glassy ones have 0.15 to 0.4 of it, and some lie between.", "The hybrid's gaps of these glasses can miss those of real films by about 2 eV either way. Silica's is 9.9 eV against a measured 8.9 (Afanas'ev and Stesmans, 2000), and MgO's barriers on GaN are 2.3 eV for holes and 0.1 for electrons, against a measured 1.2 and 2.8 (Supardan and colleagues, 2019)."], "quench_ps": 14.7, "partly_crystallised": false, "density_g_cm3": 4.781, "optical_permittivity_zz": 3.193, "gap_ev": {"r2scan": 2.601, "hse06": 3.717, "dielectric_dependent_pbe0": 5.089, "dielectric_dependent_pbe0_with_vibrations": 4.765}, "cations": {"B": {"anions_around": 3.0, "median_bond_angstrom": 1.372}, "In": {"anions_around": 5.64, "median_bond_angstrom": 2.162}}, "largest_force_left_ev_angstrom": 0.014, "structure_from_learned_potential": {"lattice_angstrom": [[11.545, 0.0, 0.0], [0.0, 11.545, 0.0], [0.0, 0.0, 11.545]], "sites_fractional": [["In", 0.1915, 0.0052, 0.8842], ["O", 0.0682, 0.311, 0.7637], ["O", 0.5406, 0.2382, 0.9264], ["O", 0.2546, 0.3408, 0.4077], ["O", 0.4953, 0.427, 0.7962], ["O", 0.2907, 0.4916, 0.1848], ["O", 0.9824, 0.935, 0.5867], ["In", 0.8866, 0.2482, 0.7686], ["O", 0.5054, 0.8003, 0.6542], ["O", 0.0695, 0.6641, 0.8208], ["O", 0.2553, 0.305, 0.6694], ["O", 0.0945, 0.4632, 0.9942], ["O", 0.7707, 0.0048, 0.0086], ["O", 0.0305, 0.9564, 0.9408], ["B", 0.3813, 0.945, 0.0722], ["O", 0.3926, 0.9487, 0.1899], ["In", 0.9373, 0.0793, 0.047], ["B", 0.8348, 0.3265, 0.1518], ["In", 0.4056, 0.6233, 0.194], ["In", 0.9066, 0.3142, 0.4423], ["O", 0.452, 0.1533, 0.6888], ["In", 0.9289, 0.5952, 0.7284], ["In", 0.1769, 0.2456, 0.2768], ["B", 0.9133, 0.9945, 0.6654], ["In", 0.609, 0.0877, 0.9799], ["In", 0.6593, 0.5957, 0.3928], ["B", 0.2739, 0.9607, 0.6577], ["O", 0.5955, 0.7776, 0.9188], ["O", 0.7741, 0.533, 0.6764], ["B", 0.5248, 0.2295, 0.1828], ["B", 0.1977, 0.4949, 0.2515], ["B", 0.801, 0.8271, 0.7368], ["O", 0.3472, 0.5368, 0.5363], ["O", 0.2076, 0.0585, 0.6519], ["In", 0.1756, 0.4613, 0.5154], ["In", 0.9456, 0.5358, 0.22], ["B", 0.9964, 0.5188, 0.9802], ["O", 0.9415, 0.6653, 0.5526], ["O", 0.1472, 0.7473, 0.0485], ["O", 0.456, 0.945, 0.4136], ["In", 0.7363, 0.1236, 0.2724], ["O", 0.5062, 0.1449, 0.4529], ["B", 0.9847, 0.1, 0.2709], ["O", 0.0831, 0.2729, 0.5613], ["In", 0.7016, 0.6857, 0.1156], ["O", 0.2462, 0.1131, 0.4022], ["B", 0.6016, 0.664, 0.8936], ["O", 0.5582, 0.6232, 0.7925], ["O", 0.0623, 0.1245, 0.1848], ["O", 0.0004, 0.165, 0.3732], ["In", 0.3426, 0.2172, 0.5221], ["B", 0.5291, 0.5231, 0.7384], ["O", 0.2941, 0.8919, 0.5652], ["B", 0.1341, 0.2925, 0.6694], ["B", 0.567, 0.1258, 0.7185], ["O", 0.7642, 0.3374, 0.8776], ["O", 0.3095, 0.7431, 0.3241], ["O", 0.3125, 0.9279, 0.7696], ["O", 0.8741, 0.3672, 0.256], ["In", 0.555, 0.4111, 0.9684], ["O", 0.9859, 0.4795, 0.464], ["O", 0.5286, 0.479, 0.1347], ["B", 0.5319, 0.0369, 0.4164], ["In", 0.6276, 0.2741, 0.5215], ["O", 0.1898, 0.7078, 0.49], ["O", 0.8077, 0.2148, 0.1298], ["O", 0.3575, 0.7345, 0.064], ["O", 0.4147, 0.2478, 0.1479], ["B", 0.9641, 0.5962, 0.4578], ["B", 0.7786, 0.4472, 0.6004], ["O", 0.977, 0.6576, 0.3567], ["O", 0.6482, 0.5854, 0.9719], ["O", 0.2222, 0.2703, 0.1031], ["O", 0.1947, 0.5697, 0.3494], ["O", 0.3589, 0.3615, 0.9781], ["In", 0.3483, 0.7175, 0.6022], ["O", 0.2715, 0.913, 0.0273], ["O", 0.8927, 0.0308, 0.2434], ["B", 0.6129, 0.7715, 0.6045], ["O", 0.7734, 0.5968, 0.2513], ["In", 0.0292, 0.8041, 0.4717], ["O", 0.5815, 0.3137, 0.2469], ["O", 0.9673, 0.2098, 0.9346], ["In", 0.5445, 0.8786, 0.2638], ["O", 0.5602, 0.7041, 0.2421], ["O", 0.7109, 0.7945, 0.6672], ["O", 0.8265, 0.4105, 0.0645], ["In", 0.1256, 0.298, 0.9429], ["O", 0.4638, 0.3578, 0.5381], ["In", 0.2823, 0.9338, 0.3677], ["O", 0.6582, 0.1835, 0.6736], ["O", 0.0989, 0.43, 0.2413], ["B", 0.4435, 0.4718, 0.5594], ["O", 0.527, 0.5331, 0.6201], ["O", 0.9366, 0.1096, 0.6662], ["B", 0.2334, 0.6766, 0.3839], ["O", 0.1033, 0.9355, 0.3841], ["O", 0.2651, 0.6692, 0.7498], ["O", 0.8413, 0.345, 0.6167], ["O", 0.586, 0.0356, 0.7985], ["O", 0.8366, 0.8086, 0.0502], ["O", 0.1147, 0.5405, 0.6709], ["O", 0.2449, 0.1705, 0.8898], ["O", 0.7608, 0.2141, 0.4212], ["B", 0.1581, 0.6242, 0.7474], ["B", 0.2538, 0.7869, 0.0473], ["O", 0.9565, 0.6072, 0.0503], ["In", 0.3848, 0.2633, 0.8169], ["B", 0.7612, 0.8987, 0.0628], ["O", 0.8335, 0.9428, 0.734], ["B", 0.5431, 0.4287, 0.2412], ["O", 0.4628, 0.9736, 0.9915], ["O", 0.6707, 0.877, 0.1349], ["O", 0.6135, 0.7312, 0.4945], ["In", 0.9944, 0.7746, 0.9554], ["O", 0.8601, 0.7515, 0.8053], ["O", 0.7206, 0.4476, 0.4934], ["In", 0.0862, 0.0806, 0.517], ["In", 0.4877, 0.8843, 0.8202], ["B", 0.3332, 0.2993, 0.0753], ["O", 0.5224, 0.492, 0.3368], ["O", 0.6366, 0.0045, 0.3653], ["B", 0.8302, 0.4052, 0.9432], ["O", 0.9134, 0.4798, 0.8943], ["O", 0.5836, 0.1288, 0.163]]}, "structure_after_r2scan": {"lattice_angstrom": [[11.592, 0.384, -0.14], [0.384, 11.694, 0.1], [-0.14, 0.1, 11.136]], "sites_fractional": [["In", 0.1851, 0.0037, 0.881], ["O", 0.064, 0.3096, 0.7603], ["O", 0.5433, 0.2295, 0.9305], ["O", 0.2517, 0.3438, 0.4067], ["O", 0.4978, 0.4221, 0.7969], ["O", 0.294, 0.4929, 0.1758], ["O", 0.9598, 0.9492, 0.5554], ["In", 0.8895, 0.2496, 0.7726], ["O", 0.5079, 0.7921, 0.6474], ["O", 0.0681, 0.6668, 0.816], ["O", 0.2501, 0.2981, 0.6675], ["O", 0.102, 0.4629, 0.981], ["O", 0.7731, 0.0098, 0.0229], ["O", 0.0259, 0.9556, 0.9331], ["B", 0.3819, 0.9357, 0.0819], ["O", 0.4019, 0.936, 0.2032], ["In", 0.9389, 0.0767, 0.0451], ["B", 0.8459, 0.3266, 0.1635], ["In", 0.4075, 0.6203, 0.1886], ["In", 0.9106, 0.3144, 0.4537], ["O", 0.4496, 0.1498, 0.6884], ["In", 0.9248, 0.6061, 0.7221], ["In", 0.1662, 0.244, 0.2856], ["B", 0.9014, 0.0038, 0.6476], ["In", 0.5976, 0.072, 0.994], ["In", 0.6529, 0.5942, 0.378], ["B", 0.2677, 0.9363, 0.6684], ["O", 0.6069, 0.7627, 0.9273], ["O", 0.7699, 0.5511, 0.6658], ["B", 0.5267, 0.23, 0.1949], ["B", 0.1996, 0.4996, 0.2392], ["B", 0.7976, 0.8395, 0.7244], ["O", 0.3368, 0.5359, 0.5215], ["O", 0.179, 0.0195, 0.6768], ["In", 0.1675, 0.4717, 0.504], ["In", 0.9465, 0.5355, 0.2206], ["B", 0.0021, 0.5206, 0.9733], ["O", 0.9376, 0.6839, 0.5482], ["O", 0.1502, 0.7541, 0.0543], ["O", 0.4647, 0.959, 0.4275], ["In", 0.7466, 0.118, 0.2839], ["O", 0.5144, 0.155, 0.4478], ["B", 0.9953, 0.0906, 0.2716], ["O", 0.077, 0.2746, 0.5526], ["In", 0.7061, 0.6949, 0.1019], ["O", 0.2482, 0.1126, 0.42], ["B", 0.6018, 0.6502, 0.8983], ["O", 0.5271, 0.622, 0.81], ["O", 0.0672, 0.1138, 0.1804], ["O", 0.0065, 0.1651, 0.3693], ["In", 0.3519, 0.2239, 0.5197], ["B", 0.5115, 0.525, 0.7465], ["O", 0.296, 0.8833, 0.5656], ["B", 0.1301, 0.293, 0.6643], ["B", 0.566, 0.1181, 0.7221], ["O", 0.7623, 0.3528, 0.8857], ["O", 0.3195, 0.7353, 0.3295], ["O", 0.3171, 0.9038, 0.7802], ["O", 0.8853, 0.3675, 0.27], ["In", 0.5916, 0.3937, 0.9591], ["O", 0.9741, 0.4956, 0.458], ["O", 0.5318, 0.4652, 0.1193], ["B", 0.5414, 0.0435, 0.4229], ["In", 0.6318, 0.2748, 0.5251], ["O", 0.1826, 0.7117, 0.4836], ["O", 0.8111, 0.2216, 0.1416], ["O", 0.3607, 0.7352, 0.0534], ["O", 0.417, 0.2501, 0.1557], ["B", 0.9551, 0.6137, 0.4524], ["B", 0.7683, 0.4582, 0.5998], ["O", 0.9671, 0.6733, 0.3457], ["O", 0.6668, 0.5707, 0.9667], ["O", 0.2215, 0.2612, 0.1137], ["O", 0.1868, 0.5811, 0.3333], ["O", 0.3359, 0.3495, 0.9736], ["In", 0.3501, 0.7075, 0.6015], ["O", 0.2681, 0.9163, 0.0398], ["O", 0.9038, 0.0242, 0.2502], ["B", 0.6122, 0.78, 0.5893], ["O", 0.7737, 0.5928, 0.2433], ["In", 0.0234, 0.8153, 0.4493], ["O", 0.5793, 0.3127, 0.2613], ["O", 0.9702, 0.2138, 0.9397], ["In", 0.563, 0.8649, 0.296], ["O", 0.5637, 0.7028, 0.2277], ["O", 0.7086, 0.8099, 0.6501], ["O", 0.8491, 0.4115, 0.0719], ["In", 0.1318, 0.2945, 0.9433], ["O", 0.467, 0.3629, 0.5418], ["In", 0.2927, 0.9358, 0.3681], ["O", 0.6546, 0.1769, 0.683], ["O", 0.1042, 0.4348, 0.2338], ["B", 0.4357, 0.4748, 0.5557], ["O", 0.5052, 0.5455, 0.6238], ["O", 0.9319, 0.114, 0.661], ["B", 0.2324, 0.6788, 0.378], ["O", 0.1137, 0.9418, 0.3762], ["O", 0.2637, 0.6548, 0.7462], ["O", 0.8328, 0.3545, 0.6246], ["O", 0.5846, 0.0236, 0.8027], ["O", 0.8439, 0.8119, 0.061], ["O", 0.1104, 0.5382, 0.6678], ["O", 0.2469, 0.1591, 0.8892], ["O", 0.7713, 0.2137, 0.4324], ["B", 0.156, 0.6195, 0.744], ["B", 0.2546, 0.7915, 0.0488], ["O", 0.9629, 0.6098, 0.0441], ["In", 0.3824, 0.2566, 0.8233], ["B", 0.7688, 0.9038, 0.0793], ["O", 0.8273, 0.952, 0.7192], ["B", 0.5404, 0.4255, 0.2349], ["O", 0.4603, 0.9618, 0.9971], ["O", 0.676, 0.885, 0.1483], ["O", 0.6148, 0.7452, 0.4706], ["In", 0.9962, 0.7775, 0.9552], ["O", 0.8558, 0.7628, 0.8007], ["O", 0.7031, 0.4517, 0.4934], ["In", 0.0879, 0.0759, 0.5203], ["In", 0.494, 0.874, 0.8218], ["B", 0.3278, 0.2939, 0.0807], ["O", 0.512, 0.4999, 0.3242], ["O", 0.6484, 0.003, 0.3812], ["B", 0.8373, 0.4149, 0.9477], ["O", 0.9131, 0.4828, 0.8893], ["O", 0.5899, 0.1299, 0.1757]]}, "run_times": ["r²SCAN and HSE06 on the channel's crystal in our DFT code (8 atoms): 8 s on 16 vCPUs (Intel Xeon).", "melt, quench and vibrations of the glass with PET-MAD, 6 runs (125 atoms): 1,385 to 3,505 s each on 4 vCPUs (AMD EPYC, Intel Xeon).", "r²SCAN relaxation of the glass in our DFT code, 6 runs (125 atoms): 205 to 581 s each on 16 vCPUs (AMD EPYC, Intel Xeon).", "levels of the glass in our DFT code, once with HSE06 and twice with dielectric-dependent PBE0, 6 runs (125 atoms): 385 to 1,865 s each on 16 vCPUs (AMD EPYC, Intel Xeon).", "melt and quench of the insulator on the channel with PET-MAD, 10 runs (295 atoms): 1,582 to 6,451 s each on 16 vCPUs (AMD EPYC).", "r²SCAN relaxation of the stack in our DFT code, 10 runs (391 atoms): 190 to 1,084 s each on 16 vCPUs (AMD EPYC, Intel Xeon)."]}